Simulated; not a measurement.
{"formula": "LiAuC2", "space_group": "P-6m2", "property": "relaxed structure and formation energy", "method": {"name": "r²SCAN", "program": "dft", "known_error": "On alloys and other crystals with few anions or none in our tests, it missed measured formation enthalpies by 0.05 eV per atom and volumes by 1.5% on average. Its competing phases and elements may have used any of our builds. Put on one zero, their energies agreed within 0.13 meV per atom in nine of ten, but about one magnetic run in fifty ended in another state."}, "notes": ["A learned potential took the relaxation's first steps, and DFT finished it. No distortion of lower symmetry was looked for, except any that an order of spins or orbitals brings, so the crystal may be unstable against one.", "The values with spin–orbit coupling rest on a further run, with no atom moved. All the others leave it out.", "The hull is built from a list of measured and predicted phases of these elements, in the same method. Most of those were relaxed by a learned potential and then loosely by DFT, which in a few left the potential's cell as it was.", "In our tests the cohesive energies of 22 transition metals missed by 0.4 eV per atom on average, and a compound carries its elements' errors in proportion.", "The formation energy is relative to bcc Li, fcc Au and graphite.", "Our list of phases has no other structure of this formula, so none was compared.", "In an intermetallic compound, boride, carbide or silicide of a transition metal, the gap in r²SCAN can be too wide as well as too narrow.", "With spin–orbit coupling a gap in r²SCAN is usually too narrow, so it needn't be nearer the real one than the gap without."], "structure": {"cell": {"a": 3.786, "c": 5.2}, "sites": [["Li", "1a", 0, 0, 0], ["Au", "1d", "1/3", "2/3", 0.5], ["C", "2h", "1/3", "2/3", 0.1191]], "relaxed_in": "r²SCAN", "before_relaxation": {"source": "a calculated one from the Materials Project", "space_group": "P-6m2", "cell": {"a": 3.868, "c": 5.245}, "sites": [["Li", "1a", 0, 0, 0], ["Au", "1d", "1/3", "2/3", 0.5], ["C", "2h", "1/3", "2/3", 0.119]]}}, "values": {"formation_energy_eV_per_atom": 0.183, "energy_above_hull_meV_per_atom": 450, "cohesive_energy_eV_per_atom": 4.87, "band_gap_eV": 1.53, "gap_is_direct": false, "least_direct_gap_eV": 1.79, "density_g_per_cm3": 5.86, "volume_Å3_per_atom": 16.14, "magnetic_order": "none", "formation_energy_with_spin_orbit_eV_per_atom": 0.183, "band_gap_with_spin_orbit_eV": 1.28, "least_direct_gap_with_spin_orbit_eV": 1.57, "dimensions_of_bonding": 3, "is_polar": false, "nearest_neighbours_Å": {"C–C": 1.24, "Au–C": 1.98, "Li–C": 2.27}, "neighbours": {"Li": "6 C at 2.27 Å", "Au": "2 C at 1.98 Å (180° apart)", "C": "1 C at 1.24 Å, 1 Au at 1.98 Å (C–C–Au 180°) and 3 Li at 2.27 Å"}, "shortest_distances_of_other_pairs_Å": {"Li–Au": 3.4, "Li–Li": 3.79, "Au–Au": 3.79}, "lowest_mixture_of_other_formulas": [{"formula": "LiAu", "space_group": "Pmma", "share_of_atoms": 0.5, "formation_energy_eV_per_atom": -0.534, "structure_is_by_analogy": true}, {"formula": "C", "share_of_atoms": 0.5}], "energy_above_that_mixture_meV_per_atom": 450}, "notes_on_the_results": {"notes": ["Through its 6 C, Li shares edges with 6 Li. That count leaves out Au.", "The relaxed crystal is itself among the listed phases, one from the Materials Project, and the Materials Project or the COD lists a sample in its space group.", "No moments survive from a start with parallel spins.", "The band gap is indirect, from A to L. The least direct gap lies at L."]}, "run_times": {"relaxation_and_ground_state": ["r²SCAN single point, 3 runs (4 atoms): from 5 s (180 k-points, spin-polarised) to 6 s (700 k-points) on 4 vCPUs (Intel Xeon), summing to 16 s.", "r²SCAN relaxation (4 atoms, 180 k-points, 6 steps): 7 s on 4 vCPUs (Intel Xeon).", "r²SCAN single point with band energies, 2 runs (4 atoms, 180 k-points): 5 s (bands at 24 k-points) and 8 s (bands at 102 k-points) on 4 vCPUs (Intel Xeon).", "r²SCAN+SOC single point with band energies, 2 runs (4 atoms, 108 k-points): 7 s (with a search for the band edges over many further k-points) and 8 s (bands at 10 k-points) on 4 vCPUs (Intel Xeon).", "Together these used 3.4 vCPU-minutes."]}}